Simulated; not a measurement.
{"formula": "Ca2Ir2GeSi", "space_group": "P4mm", "property": "plasma frequency and Fermi velocity", "method": {"name": "r²SCAN", "program": "The DFT code and BoltzTraP2 26.3.1", "known_error": "In our tests on 28 metals, its plasma frequencies missed the measured ones by 13% in the median and were mostly too high, most of all in the magnets Fe and FeSn, at 1.7 and 2.6 times the measured."}, "notes": ["BoltzTraP2 interpolated the bands from 168 irreducible k-points. The sums over the Fermi surface are at 300 K, without spin–orbit coupling. The plasma frequency is Drude's, unscreened. All electrons are taken to have one mean free path λ, which isn't calculated. Correlations that make electrons heavier are left out."], "structure": {"cell": {"a": 4.145, "c": 6.976}, "sites": [["Ca", "1a", 0, 0, 0], ["Ca", "1b", 0.5, 0.5, 0.3466], ["Ir", "2c", 0.5, 0, 0.6781], ["Ge", "1a", 0, 0, 0.4716], ["Si", "1b", 0.5, 0.5, 0.8555]], "relaxed_in": "r²SCAN", "starting_structure": "a calculated one from the Open Quantum Materials Database"}, "values": {"plasma_frequency_eV": 3.65, "rms_fermi_velocity_1e5_m_per_s": 4.57, "resistivity_times_mean_free_path_1e-16_ohm_m2": 17.5, "lowest_plasma_frequency_eV": 3.48, "highest_plasma_frequency_eV": 3.74, "resistivity_times_mean_free_path_along_best_axis_1e-16_ohm_m2": 16.6, "resistivity_times_mean_free_path_along_worst_axis_1e-16_ohm_m2": 19.6}, "ground_state": {"method": "r²SCAN", "program": "dft", "energy_above_hull_meV_per_atom": 68, "magnetic_order": "none"}, "notes_on_the_results": {"notes": ["The plasma frequency is 3.74 eV in the ab plane and 3.48 along c, with a root mean square of 3.65. On their own k-mesh, these sums have 0.49 states per eV and atom at the Fermi level.", "The resistivity times λ is 16.6 × 10⁻¹⁶ Ω m² in the ab plane and 19.6 along c, with a harmonic mean of 17.5."]}, "run_times": {"this_property": ["r²SCAN single point with band energies, 2 runs (6 atoms, 384 k-points): 18 s (bands at 168 k-points) and 19 s (bands at 75 k-points) on 4 vCPUs (AMD EPYC).", "r²SCAN single point with band energies (6 atoms, 384 k-points, bands at 320 k-points): 11 s on 16 vCPUs (AMD EPYC).", "BoltzTraP2, band interpolation and Boltzmann transport, 2 runs (6 atoms, 2 bands): 4 s (75 irreducible k-points) and 4 s (168 irreducible k-points) on 4 vCPUs (AMD EPYC).", "Together these used 5.9 vCPU-minutes."]}}